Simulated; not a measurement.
{"formula": "SnO2", "space_group": "Pa-3", "property": "quasiparticle band gap", "method": {"name": "G₀W₀ from r²SCAN, without phonons or spin–orbit coupling, but for the values that name the coupling", "program": "our DFT code", "known_error": "In our tests on 25 oxides such as SnO₂, CaO and LaAlO₃, G₀W₀ from r²SCAN missed 12 measured band gaps by 0.4 eV on average, either way, and lay 0.3 above 13 edges of absorption."}, "notes": ["For the gap with spin–orbit coupling, each band edge is moved as the coupling moves it in r²SCAN.", "Excitons absorb light below this gap: by some tens of meV in a covalent semiconductor, by up to several tenths of an eV in an oxide, and by 1 to 4 eV where molecular ions or separate groups, such as NO₂⁻ or VO₄³⁻, hold them.", "Our DFT code gives the quasiparticle levels, and our own scripts extrapolate them in plane waves and k-points and interpolate them onto a denser mesh of k-points.", "Coordinates of k are in the reciprocal axes of the conventional cell."], "structure": {"cell": {"a": 5.101}, "sites": [["Sn", "4a", 0, 0, 0], ["O", "8c", 0.3397, 0.3397, 0.3397]], "relaxed_in": "r²SCAN", "starting_structure": "a calculated one from the Materials Project"}, "values": {"band_gap_eV": 2.81, "gap_type": "indirect", "valence_top_at": "near k = (0.36, 0, 0.12)", "conduction_bottom_at": "Γ", "least_direct_gap_eV": 2.91, "least_direct_gap_at": "Γ", "numerical_error_eV": 0.06, "quasiparticle_weight_at_valence_top": 0.76, "quasiparticle_weight_at_conduction_bottom": 0.83, "gap_between_the_same_states_in_r²SCAN_eV": 1.59, "gap_between_the_same_states_with_bare_exchange_eV": 10.6, "band_gap_with_spin_orbit_eV": 2.81, "least_direct_gap_with_spin_orbit_eV": 2.91}, "measured": ["Measured on SnO2 (P42/mnm): band gap 3.6 eV (300 K, optical).", "Measured on SnO2 (P42/mnm): band gap 3.47 eV (298 K).", "Measured on SnO2 (phase not stated): band gap 3.6 eV (bulk, approximate).", "Measured on SnO2 (P42/mnm): band gap 3.5 eV (n-type electrode).", "Measured on SnO2 (P42/mnm): band gap 3.6 eV (n-type)."], "ground_state": {"method": "r²SCAN", "program": "our DFT code", "energy_above_hull_meV_per_atom": 99, "band_gap_eV": 1.59, "band_gap_with_spin_orbit_eV": 1.6, "magnetic_order": "none"}, "repeats": [{"of": "G₀W₀", "report": ["VASP repeated G₀W₀ from r²SCAN on the ground state's structure, with its own PAW files, on 32 k-points. A band edge lies off that mesh, so the two codes are taken to differ there as they do on it. VASP also repeated the runs that extrapolate the basis, up to a cutoff of 260 eV in the screening, on a coarse mesh. The corrections for finer meshes and higher cutoffs are our DFT code's.", "Band gap by G₀W₀: 2.87 eV with VASP's runs in place of those of our DFT code, against 2.81 from our DFT code alone. The least direct gap is 2.97 eV, against 2.91.", "G₀W₀ was repeated only on a coarser k-mesh and with the smaller bases, with no estimate of the repeat's own error. The corrections for finer meshes and for the largest basis are our DFT code's in both results, and are unchecked."]}, {"of": "G₀W₀ with spin–orbit coupling", "report": ["VASP repeated G₀W₀ from r²SCAN on the ground state's structure, with its own PAW files, on 32 k-points. A band edge lies off that mesh, so the two codes are taken to differ there as they do on it. VASP also repeated the runs that extrapolate the basis, up to a cutoff of 260 eV in the screening, on a coarse mesh. The corrections for finer meshes and higher cutoffs are our DFT code's. So is the effect of spin–orbit coupling.", "Band gap in G₀W₀, with spin–orbit coupling: 2.87 eV with VASP's runs in place of those of our DFT code, against 2.81 from our DFT code alone. The least direct gap is 2.97 eV, against 2.91.", "G₀W₀ was repeated only on a coarser k-mesh and with the smaller bases, with no estimate of the repeat's own error. The corrections for finer meshes and for the largest basis are our DFT code's in both results, and are unchecked."]}], "notes_on_the_results": {"notes": ["On 128 k-points, with the screening and the empty bands cut off at 100 eV, G₀W₀'s gap is an unconverged 2.45 eV. Extrapolating the mesh, from 32 and 128 points, changes that by +0.01 eV. Extrapolating the basis, by runs with harder PAW files and cutoffs of up to 400 eV on a coarser mesh, and by a remainder that is fitted to higher cutoffs in small cells, changes it by +0.34 eV. An edge lies between the mesh's points, where the correction is interpolated. The numerical error is about ±0.06 eV, mostly from the basis.", "Spin–orbit coupling changes r²SCAN's gap by under 0.02 eV.", "The remaining notes are on the crystal's structure and ground state.", "The crystal lies 99 meV per atom above another structure of this formula, one from the Materials Project in space group P4_2/mnm."]}, "run_times": {"this_property": ["Our DFT code, G₀W₀@r²SCAN quasiparticle energies with their ground state, 5 runs (12 atoms): from 7 s (4 k-points, 353 bands, 100 eV screening cutoff) to 35 s (4 k-points, 1,331 bands, 260 eV screening cutoff) on 4 vCPUs (Intel Xeon), summing to 91 s.", "Our DFT code, G₀W₀@r²SCAN quasiparticle energies with their ground state, 2 runs (12 atoms): 20 s (128 k-points, 353 bands, 100 eV screening cutoff) and 45 s (4 k-points, 2,479 bands, 400 eV screening cutoff) on 16 vCPUs (Intel Xeon).", "Our DFT code, r²SCAN single point with band energies, 2 runs (12 atoms, 5×5×5 k-mesh): 5 s (bands at 2 k-points) and 8 s (bands at 10 k-points) on 4 vCPUs (Intel Xeon).", "Our DFT code, r²SCAN+SOC single point with band energies (12 atoms, 5×5×5 k-mesh, with a search for the band edges over many further k-points): 4 s on 16 vCPUs (Intel Xeon).", "Together these used 25 vCPU-minutes."]}}